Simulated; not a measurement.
{"formula": "Sr2BiInS5", "space_group": "Cmc2_1", "property": "electric field gradients and quadrupole couplings", "method": {"name": "r²SCAN+rVV10", "program": "dft", "known_error": "In our tests on 74 crystals, 83 quadrupole couplings of various elements lay typically 10% from the measured ones, and within 25% four times in five, though small ones can be far off."}, "notes": ["The gradients are for atoms at rest. Vzz is the tensor's principal value of largest size. A coupling is the size of eQVzz/h, for the isotope's tabulated quadrupole moment Q (Stone, IAEA, INDC(NDS)-0833, 2021, and for Bi arXiv:2503.19488). A site's number counts its element's sites in the structure's order. The gradients are calculated with harder PAW data than usual, which can change the gradients at elements other than Bi by about a tenth.", "Spin–orbit coupling is left out, which can move the gradients at and beside Bi and In. In our tests it moved some heavy elements' by next to nothing, and Bi's in Bi₂Se₃ by over half.", "The remaining notes are on the crystal's structure and ground state.", "Without spin–orbit coupling, the gap in r²SCAN+rVV10 of a compound of Pb, Bi or Po can be far wider than the real one, as it is in PbTe and Bi₂Te₃.", "With spin–orbit coupling a gap in r²SCAN+rVV10 is usually too narrow, so it needn't be nearer the real one than the gap without."], "caution": "Some of these results are doubtful; see the notes after them.", "values": {"sites": {"Sr1": {"Vzz_1e21_V_per_m2": -3.3, "asymmetry": 0.26, "isotope": "87Sr", "quadrupole_coupling_size_MHz": 24.3, "highest_NQR_line_MHz": 4.03}, "Sr2": {"Vzz_1e21_V_per_m2": -2.94, "asymmetry": 0.31, "isotope": "87Sr", "quadrupole_coupling_size_MHz": 21.7, "highest_NQR_line_MHz": 3.59}, "Bi": {"Vzz_1e21_V_per_m2": -16.9, "asymmetry": 0.19, "Vzz_axis": "along b (towards a neighbouring S)", "isotope": "209Bi", "quadrupole_coupling_size_MHz": 172, "highest_NQR_line_MHz": 28.7}, "In": {"Vzz_1e21_V_per_m2": 10.3, "asymmetry": 0.75, "isotope": "115In", "quadrupole_coupling_size_MHz": 192, "highest_NQR_line_MHz": 30.4}, "S1": {"Vzz_1e21_V_per_m2": 8.03, "asymmetry": 0.92, "isotope": "33S", "quadrupole_coupling_size_MHz": 13.5, "highest_NQR_line_MHz": 7.63}, "S2": {"Vzz_1e21_V_per_m2": -7.82, "asymmetry": 0.33, "isotope": "33S", "quadrupole_coupling_size_MHz": 13.1, "highest_NQR_line_MHz": 6.68}, "S3": {"Vzz_1e21_V_per_m2": 2.97, "asymmetry": 0.34, "isotope": "33S", "quadrupole_coupling_size_MHz": 4.99, "highest_NQR_line_MHz": 2.54}, "S4": {"Vzz_1e21_V_per_m2": 8.76, "asymmetry": 0.22, "isotope": "33S", "quadrupole_coupling_size_MHz": 14.7, "highest_NQR_line_MHz": 7.41}, "S5": {"Vzz_1e21_V_per_m2": 9.61, "asymmetry": 0.04, "isotope": "33S", "quadrupole_coupling_size_MHz": 16.1, "highest_NQR_line_MHz": 8.07}}}, "structure": {"cell": {"a": 4.061, "b": 17.787, "c": 12.425}, "sites": [["Sr", "4a", 0, 0.1101, 0], ["Sr", "4a", 0, 0.1293, 0.3717], ["Bi", "4a", 0, 0.2174, 0.6603], ["In", "4a", 0, 0.4477, 0.2382], ["S", "4a", 0, 0.0448, 0.6244], ["S", "4a", 0, 0.2817, 0.0093], ["S", "4a", 0, 0.316, 0.3207], ["S", "4a", 0, 0.3634, 0.6824], ["S", "4a", 0, 0.4933, 0.9127]], "relaxed_in": "r²SCAN+rVV10", "starting_structure": "a calculated one from the Alexandria database"}, "ground_state": {"method": "r²SCAN+rVV10", "program": "dft", "energy_above_hull_meV_per_atom": 0, "magnetic_order": "none"}, "notes_on_the_results": {"notes": ["By Löwdin's projections, Bi's p orbital along the axis of Vzz holds 0.72 electrons, and the two across it 0.71 each on average. These counts move charge from anions to cations, so they compare only between sites with like neighbours, and to about 0.03 electron. In our tests an imbalance of under 0.2 electron followed the gradient poorly.", "Where the asymmetry is near 1, Vzz's sign and axis say little."]}, "run_times": {"this_property": ["r²SCAN+rVV10 single point with electric field gradients (18 atoms, 120 k-points, 800 eV cutoff): 45 s on 16 vCPUs (AMD EPYC).", "r²SCAN+rVV10 single point (18 atoms, 120 k-points): 25 s on 16 vCPUs (AMD EPYC).", "Together these used 19 vCPU-minutes."]}}